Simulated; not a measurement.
{"formula": "Sc2Co", "space_group": "I4/mcm", "property": "relaxed structure and ground state", "method": {"name": "revPBE+D3", "program": "dft", "in_general": "The crystal is relaxed with density functional theory in a plane-wave PAW code, using revPBE+D3, with spin. That is revPBE, a GGA functional, with the D3(BJ) correction for dispersion forces. DFT starts from a learned potential's guess (PET-MAD or PET-OMat) where that lies near the starting structure, and from the starting structure too where the guess goes far. A few collinear magnetic orders are tried wherever a moment survives, and the relaxation keeps the starting symmetry unless such an order lowers it. All this is at 0 K, for perfectly ordered crystals, without zero-point energy, spin–orbit coupling or a Hubbard U."}, "values": {"volume_Å3_per_atom": 17.59, "density_g_per_cm3": 4.68, "formation_energy_eV_per_atom": -0.264, "band_gap_eV": 0.0, "magnetic_order": "none"}, "structure": {"cell": {"a": 6.189, "c": 5.511}, "sites": [["Sc", "8h", 0.1755, 0.6755, 0], ["Co", "4a", 0, 0, 0.25]], "relaxed_in": "revPBE+D3", "starting_structure": "a measured one from the Crystallography Open Database", "before_relaxation": {"space_group": "I4/mcm", "cell": {"a": 6.377, "c": 5.618}, "sites": [["Sc", "8h", 0.1744, 0.6744, 0], ["Co", "4a", 0, 0, 0.25]]}}, "measured": ["Measured at an unlisted temperature: a = 6.377 Å and c = 5.618 Å (Havinga et al., Journal of the Less-Common Metals 27, 169, 1972; COD 1524513). The relaxed volume is 7.6% smaller. In the measured cell, the relaxed fractional coordinates put every atom within 0.01 Å of its measured place."], "notes_on_the_results": {"notes": ["Relaxed Sc₂Co: space group I4/mcm, 6 atoms in the primitive cell, 17.59 Å³ per atom, 4.68 g/cm³", "Neighbours: Sc has 4 Co at 2.67 Å and 11 Sc at 3.05 to 3.51 Å. Co has 8 Sc at 2.67 Å and 2 Co at 2.76 Å.", "Formation energy: −0.264 eV per atom, from hcp Sc (space group P6_3/mmc) and ferromagnetic hcp Co (space group P6_3/mmc).", "Magnetism: no moments. No lower state came from starting with parallel or opposed spins.", "Band gap (revPBE+D3): none, so it is a metal. The density of states at the Fermi level, averaged over about 0.1 eV, is 1.13 per eV per atom."]}, "run_times": {"this_calculation": ["revPBE+D3 single point, 17 runs: from 4 s (6 atoms, 7×7×7 k-mesh, light settings) to 31 s (12 atoms, 144 k-points, spin-polarised, light settings) on 4 vCPUs, summing to 3.9 min.", "revPBE+D3 single point (12 atoms, 180 k-points, spin-polarised, light settings): 13 s on 16 vCPUs (AMD EPYC).", "revPBE+D3 relaxation (6 atoms, 7×7×7 k-mesh, 5 steps): 10 s on 4 vCPUs (AMD EPYC).", "revPBE+D3 single point with band energies (6 atoms, 8×8×8 k-mesh, bands at 197 k-points): 20 s on 4 vCPUs (Intel Xeon).", "s-dftd3, D3 dispersion energies at several volumes (6 atoms): 1 s on 4 vCPUs (AMD EPYC).", "Together these used 21 vCPU-minutes."]}}